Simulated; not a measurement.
{"formula": "LaPuH2I4", "space_group": "P-6m2", "property": "magnetic ground state among collinear orders", "method": {"name": "r²SCAN+rVV10", "program": "dft", "known_error": "On compounds of Ce, Yb and the actinides in our tests, it told rightly whether a magnet has a net moment or is an antiferromagnet in 29 of 41, and gave moments to 30 of 43 that have no magnetic order."}, "notes": ["The moments are spins alone, and a site's is that within a sphere whose radius is about 0.4 of its atom's shortest bond.", "A label such as I1 counts that element's sites, in the structure's order.", "The values with spin–orbit coupling rest on a further run, with no atom moved and the spins started along c. All the others leave it out. A small change in an actinide's spin doesn't show that the coupling matters little.", "A partly filled 5f shell has several states in r²SCAN, and a calculation can end in one that is up to 0.1 eV per atom above the lowest, with another gap and another ranking of the magnetic orders.", "The moments on plutonium are the spins alone, without the orbital moment, which opposes the spin and is usually as large or larger. The real moments on plutonium, and their order, may be quite different, or they may vanish. With five 5f electrons plutonium's real moment is about 1 μB at most, and with six it is zero, so a larger spin here doesn't mean a larger real moment.", "r²SCAN puts the filled 5f levels of plutonium too high and the empty ones too low, so the real gap may be much wider than r²SCAN's, as it was by 1.5 to 2 eV in our tests of three dioxides.", "With spin–orbit coupling a gap in r²SCAN+rVV10 is usually too narrow, so it needn't be nearer the real one than the gap without."], "caution": "Some of these results are doubtful; see the notes after them.", "values": {"magnetic_order": "ferromagnetic", "kind_of_order_is_decided_in_this_method": false, "net_moment_μB_per_formula_unit": 5.0, "magnetisation_T": 0.25, "site_moments_μB": {"Pu": 4.46, "I1": -0.04}, "with_spin_orbit": {"sizes_of_spin_moments_μB": {"Pu": 4.28}, "net_spin_moment_μB_per_formula_unit": 4.85}, "without_it_on_the_same_k_points": {"sizes_of_spin_moments_μB": {"Pu": 4.46}, "net_spin_moment_μB_per_formula_unit": 5.0}, "list_of_orders_from_another_structure_or_filling": [{"order": "parallel spins", "energy_meV_per_magnetic_atom": 0}, {"order": "spins opposed in none of the Pu–Pu pairs at 4.14 Å and all at 15.51 Å", "energy_meV_per_magnetic_atom": 8.6}, {"order": "spins opposed in 2/3 of the Pu–Pu pairs at 4.14 Å and none at 15.51 Å", "energy_meV_per_magnetic_atom": 51}]}, "structure": {"cell": {"a": 4.143, "c": 15.509}, "sites": [["La", "1a", 0, 0, 0], ["Pu", "1b", 0, 0, 0.5], ["H", "1c", "1/3", "2/3", 0], ["H", "1f", "2/3", "1/3", 0.5], ["I", "2h", "1/3", "2/3", 0.3631], ["I", "2i", "2/3", "1/3", 0.1424]], "relaxed_in": "r²SCAN+rVV10", "starting_structure": "a calculated one from the Open Quantum Materials Database"}, "ground_state": {"method": "r²SCAN+rVV10", "program": "dft", "energy_above_hull_meV_per_atom": 5}, "notes_on_the_results": {"notes": ["By their coarse meshes of k-points, the list's energies can be several meV off.", "The runs in the list of orders had another structure, spin state or filling of the orbitals than the ground state, so their energies don't measure the coupling of its spins.", "The magnetic order is undecided, since the lowest states are too close to rank with confidence. One of them has opposed spins and no net moment, and the values are for another.", "This is the lowest state found from 13 collinear starts. The list's distances and energies, per Pu, are from rougher runs with fewer k-points, on one structure close to the final one. With the two compared states relaxed and with the full k-points, the best other state lies within 0.1 meV per Pu of it.", "Parallel spins gain 84 meV per Pu on leaving the crystal's symmetry, under which the electrons share a degenerate level's orbitals equally. That comes from filling some of those orbitals rather than others, together with the distortion, and mostly from the filling if the atoms hardly move.", "Spin–orbit coupling, which the search of orders leaves out, splits an f shell's levels by itself, so the real crystal may gain nothing by distorting.", "A distortion to a lower symmetry shifts atoms by up to 0.02 Å, which is averaged out in the structure that is given. Before that averaging, Pu has 3 H (2 at 2.38 and 1 at 2.41 Å)."]}}